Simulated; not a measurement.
{"material": "monolayer MoSi₂N₄ on Ti(0001)", "family": "contacts to monolayer semiconductors", "design": {"channel": "MoSi2N4", "contact": "Ti", "face": null}, "system": "monolayer MoSi₂N₄ on Ti(0001)", "channel": "MoSi₂N₄", "contact": "Ti", "contact_structure": "hcp", "contact_face": "(0001)", "method": "One unstrained sheet on a slab of the contact, relaxed in r²SCAN+rVV10 by our DFT code, with 0.1 eV of Gaussian smearing, from a structure that the learned potential PET-MAD had chosen and relaxed. The free sheet's HSE06 band edges, with spin–orbit shifts from r²SCAN in VASP, are placed by the electrostatic potential at the sheet's innermost atoms. The values are the cells' weighted mean.", "check_against_measurements": {"summary": "Against published spectra of 18 monolayers on clean conductors (such as those of Bruix et al.), hole barriers were 0.20 eV off (root mean square, and 0.64 at worst), and the change from one channel to another 0.13 eV off, while three monolayer transistors' electron barriers (Xing et al. and Liu et al.) were 0.16 to 0.63 eV under the calculated ones. The change from one contact to another is much less sure: in those spectra it was 0.23 eV off, no better than predicting no change (0.20), and in devices, mostly of thicker flakes that were calculated as one sheet, it was 0.34 eV off against 0.42, a gain that rests on one laboratory's series, with only 5 of 14 large calculated changes measured at half their size or more. One more measured contact gave no result, as its relaxation didn't settle. A later comparison, with one spectrum each of MoSSe, WSSe, PtTe₂, phosphorene, arsenene and PbI₂ (such as that of Sakano et al.), was worse: their hole barriers were 0.38 eV off (0.73 for phosphorene), and a change of channel 0.41 eV, against 0.73 for predicting none. Beyond those, only the dichalcogenides of Mo and W, PtSe₂, InSe and GaSe were compared. The other properties, the metallic compounds and most of the other contacts weren't.", "properties": {"electron barrier": {"bar": "missed, with an error of 0.23 eV in a change of contact in spectra, against 0.20 for predicting no change, though it met the bar in devices and, over all the spectra, for a change of channel", "least_change_taken_as_resolved": "0.45 eV"}, "hole barrier": {"bar": "missed, with an error of 0.23 eV in a change of contact in spectra, against 0.20 for predicting no change, though it met the bar in devices and, over all the spectra, for a change of channel", "least_change_taken_as_resolved": "0.45 eV"}}, "failed": {"a barrier's change between two contacts, against spectra": "an error in a change of 0.23 eV, against a bar of 0.40 and 0.20 for predicting no change, though it beat that against devices"}}, "limits": "This is an ideal, clean and static contact to an undoped sheet, unlike a metal that is evaporated straight onto one. The free sheet's edges are moved rigidly, which leaves out the contact's screening of the gap and the mixing of their states. Barriers read from transistors can be far lower. Only pure Fe, Co and Ni have spin, and no charge density wave is looked for, though a contact's free top layer can relax into one. The sheet can shift one thin slab's work function by up to about 0.3 eV.", "caution": "Some of these results are doubtful; see the notes after them.", "definitions": "The electron barrier is the sheet's conduction edge less the Fermi level, and the hole barrier the Fermi level less its valence edge. The spacing is between the two facing planes of atoms. The work of separation parts the two without letting either relax.", "free_sheet": {"structure": "MoSi₂N₄ type (α₁)", "lattice_A": [2.889, 2.889], "ionisation_energy_eV": 5.873, "electron_affinity_eV": 3.496}, "values": {"electron_barrier_eV": 0.196, "hole_barrier_eV": 2.181, "work_function_of_slab_underside_eV": 4.68, "vacuum_level_change_on_adding_sheet_eV": -0.99, "rigid_work_of_separation_J_per_m2": 1.317, "spacing_between_outer_planes_A": 2.24}, "cells": [{"contact_thickness": "4 planes", "contact_strains": [-0.0132, -0.0132], "area_A2": 7.23, "weight": 0.5, "values": {"electron_barrier_eV": 0.204, "hole_barrier_eV": 2.173, "work_function_of_slab_underside_eV": 4.665, "vacuum_level_change_on_adding_sheet_eV": -0.966, "rigid_work_of_separation_J_per_m2": 1.262, "spacing_between_outer_planes_A": 2.253}, "largest_force_eV_per_A": 0.019, "structure_from_learned_potential": {"cell_A": [[2.889, 0.0, 0.0], [-1.445, 2.502, 0.0], [0.0, 0.0, 30.229]], "symbols": ["Mo", "N", "Si", "N", "N", "Si", "N", "Ti", "Ti", "Ti", "Ti"], "positions_A": [[1.463, -0.844, 19.733], [1.462, 0.825, 20.99], [1.463, 0.824, 22.728], [2.908, -0.009, 23.23], [1.462, 0.826, 18.46], [1.466, 0.824, 16.777], [2.911, -0.01, 16.214], [0.02, -0.014, 13.964], [0.0, 1.668, 11.617], [0.0, 0.0, 9.198], [0.0, 1.668, 7.0]]}, "structure_after_dft": {"cell_A": [[2.889, 0.0, 0.0], [-1.445, 2.502, 0.0], [0.0, 0.0, 30.229]], "symbols": ["Mo", "N", "Si", "N", "N", "Si", "N", "Ti", "Ti", "Ti", "Ti"], "positions_A": [[1.439, -0.852, 19.744], [1.439, 0.817, 20.988], [1.439, 0.816, 22.722], [2.883, -0.018, 23.219], [1.439, 0.817, 18.496], [1.44, 0.818, 16.763], [2.884, -0.015, 16.288], [-0.003, -0.01, 14.035], [0.0, 1.668, 11.729], [0.0, 0.0, 9.298], [0.0, 1.668, 7.122]]}}, {"contact_thickness": "5 planes", "contact_strains": [-0.0132, -0.0132], "area_A2": 7.23, "weight": 0.5, "values": {"electron_barrier_eV": 0.187, "hole_barrier_eV": 2.19, "work_function_of_slab_underside_eV": 4.696, "vacuum_level_change_on_adding_sheet_eV": -1.014, "rigid_work_of_separation_J_per_m2": 1.371, "spacing_between_outer_planes_A": 2.228}, "largest_force_eV_per_A": 0.022, "structure_from_learned_potential": {"cell_A": [[2.889, 0.0, 0.0], [-1.445, 2.502, 0.0], [0.0, 0.0, 32.587]], "symbols": ["Mo", "N", "Si", "N", "N", "Si", "N", "Ti", "Ti", "Ti", "Ti", "Ti"], "positions_A": [[0.021, 1.658, 22.09], [0.02, 3.327, 23.347], [0.02, 3.324, 25.085], [1.465, 2.491, 25.587], [0.021, 3.328, 20.818], [0.022, 3.325, 19.135], [1.468, 2.491, 18.572], [0.021, -0.014, 16.323], [0.0, 1.668, 13.965], [0.0, 0.0, 11.609], [0.0, 1.668, 9.198], [0.0, 0.0, 7.0]]}, "structure_after_dft": {"cell_A": [[2.889, 0.0, 0.0], [-1.445, 2.502, 0.0], [0.0, 0.0, 32.587]], "symbols": ["Mo", "N", "Si", "N", "N", "Si", "N", "Ti", "Ti", "Ti", "Ti", "Ti"], "positions_A": [[-0.006, 1.65, 22.09], [-0.006, 3.318, 23.334], [-0.006, 3.317, 25.068], [1.439, 2.483, 25.565], [-0.006, 3.318, 20.841], [-0.005, 3.32, 19.108], [1.44, 2.486, 18.635], [-0.003, -0.011, 16.407], [0.0, 1.668, 14.016], [0.0, 0.0, 11.7], [0.0, 1.668, 9.289], [0.0, 0.0, 7.118]]}}], "notes_on_the_results": {"notes": ["the sheet is chemically bound, by over 1 J/m², so mixed states may lie in its gap, and the barriers only say where the free sheet's edges would lie"]}, "run_times": ["starting structure from the learned potential PET-MAD, 2 runs (11 to 12 atoms): 21 to 22 s each on 16 vCPUs (AMD EPYC).", "r²SCAN+rVV10 relaxation in our DFT code, 2 runs (11 to 12 atoms): 36 to 38 s each on 16 vCPUs (AMD EPYC).", "r²SCAN+rVV10 single point in our DFT code, 2 runs (11 to 12 atoms): 20 to 24 s each on 16 vCPUs (AMD EPYC).", "r²SCAN+rVV10 single points on the whole and its two parts in our DFT code, 2 runs (11 to 12 atoms): 23 to 50 s each on 16 vCPUs (AMD EPYC)."]}